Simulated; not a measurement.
{"formula": "GaAlAs2", "space_group": "P-4m2", "property": "relaxed structure and formation energy", "method": {"name": "r²SCAN", "program": "dft", "known_error": "On compounds other than oxides and halides in our tests, it missed measured formation enthalpies by 0.06 eV per atom and volumes by 1.6% on average. Its competing phases and elements may have used one too. Put on one zero, their energies agreed within 0.13 meV per atom in nine of ten, but about one magnetic run in fifty ended in another state."}, "notes": ["A learned potential took the relaxation's first steps, and DFT finished it. No distortion of lower symmetry was looked for, except any that an order of spins or orbitals brings, so the crystal may be unstable against one.", "The hull is built from a list of measured and predicted phases of these elements, in the same method. Most of those were relaxed by a learned potential and then loosely by DFT, which in a few left the potential's cell as it was.", "The gap in r²SCAN is typically 20 to 30% too narrow, by our tests."], "structure": {"cell": {"a": 4.013, "c": 5.668}, "sites": [["Ga", "1a", 0, 0, 0], ["Al", "1c", 0.5, 0.5, 0.5], ["As", "2g", 0, 0.5, 0.2507]], "relaxed_in": "r²SCAN", "before_relaxation": {"source": "an ordered model of a disordered alloy, made by putting other elements into a structure from the Materials Project or the Crystallography Open Database and relaxing it with the learned potential PET-OMat", "space_group": "P-4m2", "cell": {"a": 4.062, "c": 5.743}, "sites": [["Ga", "1a", 0, 0, 0], ["Al", "1c", 0.5, 0.5, 0.5], ["As", "2g", 0, 0.5, 0.2518]]}}, "values": {"formation_energy_eV_per_atom": -0.536, "energy_above_hull_meV_per_atom": 4, "cohesive_energy_eV_per_atom": 3.58, "band_gap_eV": 1.47, "gap_is_direct": false, "least_direct_gap_eV": 1.55, "density_g_per_cm3": 4.48, "volume_Å3_per_atom": 22.82, "magnetic_order": "none", "dimensions_of_bonding": 3, "is_polar": false, "nearest_neighbours_Å": {"Al–As": 2.45, "Ga–As": 2.46}, "neighbours": {"Ga": "4 As at 2.46 Å [GaAs₄ tetrahedron]", "Al": "4 As at 2.45 Å [AlAs₄ tetrahedron]", "As": "2 Al at 2.45 Å and 2 Ga at 2.46 Å"}, "lowest_mixture_of_other_formulas": [{"formula": "AlAs", "space_group": "F-43m", "share_of_atoms": 0.5, "formation_energy_eV_per_atom": -0.626, "structure_is_from": "the Materials Project"}, {"formula": "GaAs", "space_group": "F-43m", "share_of_atoms": 0.5, "formation_energy_eV_per_atom": -0.454, "structure_is_from": "the Materials Project"}], "energy_above_that_mixture_meV_per_atom": 4}, "notes_on_the_results": {"notes": ["Through its 4 As, Ga shares corners with 4 Ga (Ga–As–Ga 109°) and 8 Al. Through its 4 As, Al shares corners with 8 Ga and 4 Al (Al–As–Al 110°).", "The formation energy is relative to α-Ga, fcc Al and black As (not its usual form).", "Another structure of this formula, one from the Materials Project in space group R3m, lies 1 meV per atom below the crystal, which counts as a tie, and has nearly the same volume.", "No moments survive from a start with parallel spins.", "The band gap is indirect, from Γ to R. The least direct gap lies at Γ."]}, "run_times": {"relaxation_and_ground_state": ["The learned potential PET-MAD, first guess at the structure, which DFT may not use (4 atoms): 13 s on 4 vCPUs (AMD EPYC).", "r²SCAN single point, 2 runs (4 atoms): 9 s (392 k-points) and 10 s (96 k-points, spin-polarised) on 4 vCPUs (Intel Xeon).", "r²SCAN relaxation (4 atoms, 96 k-points, 5 steps): 11 s on 4 vCPUs (Intel Xeon).", "r²SCAN single point with band energies, 2 runs (4 atoms, 96 k-points): 7 s (bands at 7 k-points) and 14 s (bands at 76 k-points) on 4 vCPUs (Intel Xeon).", "Together these used 4.3 vCPU-minutes."]}}